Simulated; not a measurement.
{"formula": "Sr3CePu2N6", "space_group": "C2/m", "property": "refractive index and optical absorption", "method": {"name": "r²SCAN by independent particles, moved to HSE06's gap, without excitons, local fields, phonons or spin–orbit coupling", "program": "dft", "known_error": "We have no test on magnets, and in our tests on 54 other crystals with direct gaps over 1.2 eV, it missed the refractive index measured below the gap by 3% on average."}, "notes": ["Spin–orbit coupling, which is left out, splits a partly filled f shell, and may change the gap and this spectrum markedly.", "The onsets share the error of HSE06's gap. We have no test on such magnets, and in our tests on four magnetic dioxides of actinides HSE06 missed the measured gap by 0.3 eV on average.", "Coordinates of k are in the reciprocal axes of the conventional cell.", "The remaining notes are on the crystal's structure and ground state.", "A partly filled 5f shell has several states in r²SCAN, and a calculation can end in one that is up to 0.1 eV per atom above the lowest, with another gap and another ranking of the magnetic orders.", "r²SCAN puts the filled 5f levels of plutonium too high and the empty ones too low, so the real gap may be much wider than r²SCAN's.", "With spin–orbit coupling a gap in r²SCAN is usually too narrow, so it needn't be nearer the real one than the gap without.", "r²SCAN can choose the wrong magnetic order, or give one to a crystal that really has none."], "caution": "Some of these results are doubtful; see the notes after them.", "values": {"refractive_index_at_long_wavelengths": 2.91, "electronic_permittivity": 8.44, "refractive_index_at_589_nm": 3.3, "refractive_index_at_589_nm_by_polarisation": {"at 33° from c": 2.58, "at 47° from a": 3.45, "along b": 3.77}, "birefringence_at_long_wavelengths": 0.232, "birefringence_at_589_nm": 1.184, "abbe_number": null, "onset_of_direct_absorption_at_1_per_μm_eV": 1.35, "onset_above_band_gap_eV": 0.0, "onset_of_direct_absorption_at_10_per_μm_eV": 1.86, "direct_absorption_at_589_nm_per_μm": 17, "efficiency_of_an_ideal_solar_cell_0.5_μm_thick_by_direct_absorption_percent": 33.2}, "structure": {"cell": {"a": 15.852, "b": 3.599, "c": 7.247, "beta": 103.63}, "sites": [["Sr", "2a", 0, 0, 0], ["Sr", "4i", 0.3323, 0, 0.6678], ["Ce", "2c", 0, 0, 0.5], ["Pu", "4i", 0.3328, 0, 0.1658], ["N", "4i", 0.1592, 0, 0.614], ["N", "4i", 0.1773, 0, 0.0545], ["N", "4i", 0.489, 0, 0.2727]], "relaxed_in": "r²SCAN", "starting_structure": "a calculated one from the Alexandria database"}, "ground_state": {"method": "r²SCAN", "program": "dft", "energy_above_hull_meV_per_atom": 9, "magnetic_order": "ferromagnetic"}, "notes_on_the_results": {"notes": ["Every transition is moved up by 0.83 eV, which makes the least direct gap 1.35 eV, as in HSE06. That is also its band gap.", "The transition across r²SCAN's least direct gap, at the zone-boundary point k = (0.5, 0.5, 0), is weak: its Kane energy 2|p|²/m is 0.36 eV, as a mean over polarisations. No transition at that point up to 3.0 eV higher has a mean Kane energy of 1 eV.", "Some polarisation reaches 1 per μm at 1.35 eV, and at 1.51 eV all of them do, a spread of 0.17 eV. The first polarisation lies at 22° from a and the last along b, 90° apart.", "Up to 8 eV, the mean ε₂, smoothed by 0.1 eV, has peaks of 6.4 at 2.4 eV and 6.8 at 5.1 eV.", "Light of 589 nm lies above the direct gap, so the index there is the real part of a complex one, which we haven't tested and which can change fast with the wavelength. The mean index doesn't rise from 656 nm to 486, where it is 3.36 and 2.74, so it has no Abbe number.", "Sunlight (AM1.5G) offers 34.8 mA/cm² above the band gap of 1.35 eV, of which a film 500 nm thick on a mirror, with no reflection at its front, absorbs 34.3. With only the radiative loss of a perfect absorber with that gap, a film's efficiency would be 33.2%. That is as uncertain as the absorption near the edge.", "The shift exceeds the gap that it corrects, so the strength of the absorption near the edge is uncertain. Where that absorption is strong, the index is uncertain too, even at long wavelengths. In a magnet one shift for all transitions is crude, and those within an ion's own shell, which colour many such crystals, are missing. With Pu, spin–orbit coupling could lower the edge by anything from almost nothing to about 1.2 eV, and no value from this spectrum is corrected for that. If p, d or f levels of Pu form a band edge, spin–orbit coupling mixes them, which can brighten a weak or forbidden transition, though not one that parity forbids, and can shrink the spread between polarisations. r²SCAN misplaces the f levels of Ce and Pu, so the transitions from or to them are unreliable.", "The remaining notes are on the crystal's structure and ground state.", "The ground state's moments on plutonium are the spins alone, without the orbital moments that spin–orbit coupling brings. The real moments on plutonium, and their order, may be quite different, or they may vanish."]}, "run_times": {"this_property": ["HSE06 single point with band energies, 2 runs (12 atoms, 36 k-points, bands at 4 k-points, spin-polarised): 4.2 to 4.5 min each on 16 vCPUs (Intel Xeon).", "PBEsol+U single point, 2 runs (12 atoms, 15 k-points, spin-polarised): 24 to 36 s each on 4 vCPUs (Intel Xeon).", "PBEsol+U search for the lowest filling of the orbitals (12 atoms, 15 k-points, spin-polarised, light settings): 55 s on 4 vCPUs (Intel Xeon).", "r²SCAN single point with independent-particle optics, 2 runs (12 atoms, 192 k-points, spin-polarised): 96 s (1 k-point for the optics, 68 empty bands) and 19 min (93 empty bands, k·p interpolation between the k-points) on 16 vCPUs (Intel Xeon).", "Together these used 7.9 vCPU-hours."]}}